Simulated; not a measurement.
{"formula": "CuCo4GaS8", "space_group": "F-43m", "property": "dielectric response", "method": {"name": "r²SCAN perturbation theory, at 0 K", "program": "dft", "known_error": "In our tests against measurements, in r²SCAN, electronic permittivities over 5, in transition metals' compounds, were typically 16% too high (12 crystals), and static ones under 20 in those compounds were 13% off (10, mostly measured at room temperature)."}, "notes": ["In our tests on crystals that have gaps under 1.5 eV and no Pb or Bi, the electronic permittivity was up to 40% off.", "Our six compounds of Cu had electronic permittivities 15 to 38% too high.", "The indices and the reflectance, at normal incidence, hold well below the gap and above the vibrations, and the polarisability is by Clausius and Mossotti's relation.", "Tensors have x along a and y in the plane of a and b, and a Born tensor is that of the atom at its site's listed position, with a row for each direction of the field. An element's sites are numbered in the structure's order.", "The listed frequencies are harmonic, at Γ and transverse, with each degenerate set given once. Stability away from Γ wasn't calculated.", "The static permittivity is for a cell that keeps its shape, so it leaves out any part from a piezoelectric strain.", "The remaining notes are on the crystal's structure and ground state.", "r²SCAN puts Cu's and Ag's filled d levels too high, so such a compound's gap is typically 0.6 to 1.1 eV too narrow, and can close."], "caution": "Some of these results are doubtful; see the notes after them.", "values": {"static_permittivity": 14.6, "electronic_permittivity": 14.0, "ionic_permittivity": 0.62, "refractive_index": 3.74, "principal_refractive_indices": [3.744, 3.744, 3.744], "birefringence": 0.0, "reflectance_below_the_gap": 0.335, "electronic_polarisability_Å3_per_formula_unit": 42.0, "static_permittivity_tensor": [[14.6, 0, 0], [0, 14.6, 0], [0, 0, 14.6]], "electronic_permittivity_tensor": [[14.0, 0, 0], [0, 14.0, 0], [0, 0, 14.0]], "born_charges_e": [{"site": "Cu", "mean": -0.15}, {"site": "Co", "mean": 0.23, "tensor": [[0.23, 0.33, 0.33], [0.33, 0.23, 0.33], [0.33, 0.33, 0.23]]}, {"site": "Ga", "mean": 2.5}, {"site": "S1", "mean": -0.99, "tensor": [[-0.99, -0.1, -0.1], [-0.1, -0.99, -0.1], [-0.1, -0.1, -0.99]]}, {"site": "S2", "mean": 0.18, "tensor": [[0.18, 0.27, 0.27], [0.27, 0.18, 0.27], [0.27, 0.27, 0.18]]}], "infrared_active_frequencies_cm-1": [129, 154, 254, 335, 368, 383, 398], "permittivity_that_each_adds": [0.02, 0.16, 0.0, 0.32, 0.01, 0.01, 0.1], "other_optical_frequencies_cm-1": [169, 263, 265, 286, 330, 352, 353, 388, 417], "highest_polar_longitudinal_frequency_cm-1": 400}, "structure": {"cell": {"a": 9.534}, "sites": [["Cu", "4a", 0, 0, 0], ["Co", "16e", 0.6277, 0.6277, 0.6277], ["Ga", "4c", 0.25, 0.25, 0.25], ["S", "16e", 0.3886, 0.3886, 0.3886], ["S", "16e", 0.8615, 0.8615, 0.8615]], "relaxed_in": "r²SCAN", "starting_structure": "a guess, made by putting other elements into another crystal's structure, and relaxing or resizing it with learned potentials"}, "ground_state": {"method": "r²SCAN", "program": "dft", "energy_above_hull_meV_per_atom": 0, "magnetic_order": "none"}, "notes_on_the_results": {"notes": ["The k-mesh may be coarse for the vibrations. It wasn't refined further, since a small error in their forces would change the static permittivity by under 4%.", "The least direct gap is only 1.09 eV in r²SCAN, whose gaps are usually too narrow, so the electronic permittivity and the figures that grow with it may be too large. In our tests r²SCAN's ε∞ was 7% above measurement in GaAs, but 29% in Cu₂O, whose band edge has d states.", "Of the 0.62 that the ions add to the mean permittivity, 0.32 comes from the vibration at 335 cm⁻¹ (kinetic energy 79% S and 10% Co), 0.16 from that at 154 cm⁻¹ (45% Ga, 21% Co, 20% S and 14% Cu) and 0.10 from that at 398 cm⁻¹ (64% S and 32% Co). The polar vibrations' mean frequency, weighted by what each adds and taken over inverse squares, is 241 cm⁻¹. That leaves out those under 154 cm⁻¹, which together add only 0.02.", "The lowest optical vibration's kinetic energy is 68% Cu, 21% Ga and 11% S, and the highest one's 99% S."]}, "run_times": {"this_property": ["r²SCAN DFPT Γ-point phonons, permittivity and Born charges with their ground state (14 atoms, 5×5×5 k-mesh, further k-points of its own for the field's response): 1.7 min on 16 vCPUs (Intel Xeon)."]}}